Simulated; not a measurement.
{"formula": "NaPaTiO5", "space_group": "C2/c", "property": "refractive index and optical absorption", "method": {"name": "r²SCAN by independent particles, moved to HSE06's gap, without excitons, local fields, phonons or spin–orbit coupling", "program": "dft", "known_error": "In our tests on 54 crystals with direct gaps over 1.2 eV, it missed the refractive index measured below the gap by 3% on average, while Abbe numbers were about a quarter too high, and absorption near the edge was often only half the measured."}, "notes": ["If p, d or f levels of Pa form a band edge, spin–orbit coupling mixes them, which can brighten a weak or forbidden transition, though not one that parity forbids. r²SCAN misplaces the f levels of Pa, so the transitions from or to them are unreliable.", "The onsets share the error of HSE06's gap. In our three tests on gaps that end in an empty f level, HSE06 without spin–orbit coupling lay 0 to 1.1 eV above the measured optical gap.", "Coordinates of k are in the reciprocal axes of the conventional cell.", "The remaining notes are on the crystal's structure and ground state.", "Few compounds of Pa have been made, so a missing competing phase is likelier than usual.", "Where empty 5f levels set the gap, that in r²SCAN can be far narrower than a hybrid functional's, and we haven't tested it against measurement.", "With spin–orbit coupling a gap in r²SCAN is usually too narrow, so it needn't be nearer the real one than the gap without."], "caution": "Some of these results are doubtful; see the notes after them.", "structure": {"cell": {"a": 7.94, "b": 9.229, "c": 8.07, "beta": 117.16}, "sites": [["Na", "4e", 0, 0.3224, 0.25], ["Pa", "4a", 0, 0, 0], ["Ti", "4e", 0, 0.6582, 0.25], ["O", "4e", 0, 0.0737, 0.25], ["O", "8f", 0.0434, 0.2281, 0.5883], ["O", "8f", 0.1935, 0.4668, 0.873]], "relaxed_in": "r²SCAN", "starting_structure": "a calculated one from the Alexandria database"}, "values": {"refractive_index_at_long_wavelengths": 1.85, "electronic_permittivity": 3.41, "refractive_index_at_589_nm": 1.88, "refractive_index_at_589_nm_by_polarisation": {"at 15° from a": 1.86, "along b": 1.89, "at 12° from c": 1.89}, "birefringence_at_long_wavelengths": 0.031, "birefringence_at_589_nm": 0.033, "abbe_number": 34, "onset_of_direct_absorption_at_1_per_μm_eV": 5.67, "onset_above_band_gap_eV": 0.28, "onset_of_direct_absorption_at_10_per_μm_eV": 5.91, "direct_absorption_at_589_nm_per_μm": 0, "efficiency_of_an_ideal_solar_cell_0.5_μm_thick_by_direct_absorption_percent": 0.0}, "ground_state": {"method": "r²SCAN", "program": "dft", "energy_above_hull_meV_per_atom": 73, "magnetic_order": "none"}, "notes_on_the_results": {"notes": ["Every transition is moved up by 1.55 eV, which makes the least direct gap 5.39 eV, as in HSE06. That is also its band gap.", "The transition across r²SCAN's least direct gap, at the zone-boundary point k = (0, 1, 0), is forbidden or nearly so: its Kane energy 2|p|²/m is under 0.01 eV. The first transition at that point whose mean Kane energy is 1 eV or more lies 1.69 eV higher.", "The polarisations' onsets lie close together: their spread, from where one reaches 1 per μm to where all do, is 0.05 eV.", "Up to 12 eV, the mean ε₂, smoothed by 0.1 eV, has peaks of 4.6 at 6.5 eV and 5.5 at 8.9 eV.", "Spin–orbit coupling, which is left out, narrows the least direct gap by 0.29 eV, and may move the onsets by as much."]}, "run_times": {"this_property": ["HSE06 single point with band energies (16 atoms, 3×3×3 k-mesh, bands at 7 k-points): 96 s on 16 vCPUs (Intel Xeon).", "r²SCAN single point with independent-particle optics (16 atoms, 64 k-points, 32-point k-mesh for the optics, 152 bands, k·p interpolation between the k-points): 2.0 min on 4 vCPUs (Intel Xeon).", "r²SCAN single point with independent-particle optics (16 atoms, 64 k-points, 1 k-point for the optics, 64 empty bands): 28 s on 4 vCPUs (Intel Xeon).", "Together these used 35 vCPU-minutes."]}}